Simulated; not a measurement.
{"formula": "Cs2SiP2", "space_group": "Ibam", "property": "band gap", "method": {"name": "HSE06, without phonons or spin–orbit coupling, but for the values that name the coupling", "program": "dft", "known_error": "In our tests on 150 semiconductors to which it gave 1 to 4 eV, HSE06 missed the measured gap by 0.3 eV on average, and was up to about 1 eV too narrow in ionic ones."}, "notes": ["HSE06's band edges were sought on its k-mesh, at points where the ground state's bands lie at or near their edges, and where its own levels pointed to a narrower gap. So a place that symmetry doesn't fix is usually taken from those bands, and is only rough.", "Coordinates of k are in the reciprocal axes of the conventional cell."], "structure": {"cell": {"a": 7.413, "b": 14.144, "c": 6.171}, "sites": [["Cs", "8j", 0.1624, 0.351, 0], ["Si", "4a", 0, 0, 0.25], ["P", "8j", 0.153, 0.0874, 0]], "relaxed_in": "r²SCAN+rVV10", "starting_structure": "a measured one from the Crystallography Open Database"}, "values": {"band_gap_eV": 2.04, "gap_type": "indirect", "valence_top_at": "zone-boundary point k = (0, 1, 0)", "conduction_bottom_at": "near k = (0.33, 0, 0.38)", "least_direct_gap_eV": 2.36, "least_direct_gap_at": "zone-boundary point k = (0, 1, 0)", "band_gap_with_spin_orbit_eV": 2.04}, "ground_state": {"method": "r²SCAN+rVV10", "program": "dft", "energy_above_hull_meV_per_atom": 0, "band_gap_eV": 1.57, "magnetic_order": "none"}, "notes_on_the_results": {"notes": ["Spin–orbit coupling doesn't change the gap in r²SCAN on this structure, and so is taken not to change HSE06's."]}, "run_times": {"this_property": ["HSE06 single point with band energies (10 atoms, 32 k-points, bands at 6 k-points): 17 s on 16 vCPUs (AMD EPYC).", "r²SCAN single point, 2 runs (10 atoms): 7 s (32 k-points) and 10 s (135 k-points) on 4 vCPUs (AMD EPYC).", "r²SCAN single point with band energies, 3 runs (10 atoms, 32 k-points): from 10 s (bands at 23 k-points) to 19 s (bands at 49 k-points) on 4 vCPUs (AMD EPYC), summing to 43 s.", "r²SCAN+SOC single point with band energies (10 atoms, 32 k-points, with a search for the band edges over many further k-points): 14 s on 16 vCPUs (AMD EPYC).", "Together these used 12 vCPU-minutes.", "Of these, the runs added for a study of the band edges with spin–orbit coupling (methods run: r²SCAN, r²SCAN+SOC) used 7.7 vCPU-minutes.", "A calculation may also rest on runs that weren't added for it."]}}